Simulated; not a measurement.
{"title": "Co-reactant's ligand exchange, on α-cristobalite SiO₂(101) with 4.9 single silanols per nm²: first HfCl₄ binds at O–H and loses Cl as HCl; and in this step Me₂NNH₂ replaces the grafted group's Cl with NHNMe₂, releasing HCl", "sort": "co-reactant's ligand exchange", "process": "Steps of this sort occur in a co-reactant's half-cycle of atomic layer deposition. These molecules and this surface are one of many combinations that were calculated for comparison, and need not be a working process.", "equation": "O–HfCl₃* + Me₂NNH₂ → O–HfCl₂(NHNMe₂)* + HCl", "notation": "A star marks what is bound to the surface. The atoms before a grafted atom count the surface's hydrogens that its ligands have taken, and it may be bonded to more.", "surface": "α-cristobalite SiO₂(101) with 4.9 single silanols per nm², carrying the product of O–H* + HfCl₄ → O–HfCl₃* + HCl. Its Hf atom is bonded to one O and one OH of the face's own", "molecules": ["HfCl₄, hafnium tetrachloride", "Me₂NNH₂, 1,1-dimethylhydrazine", "HCl, hydrogen chloride"], "series": [{"series": "on α-cristobalite SiO₂(101) with 4.9 single silanols per nm²: first MCl₄ binds at O–H and loses Cl as HCl; and in this step Me₂NNH₂ replaces the grafted group's Cl with NHNMe₂, releasing HCl", "what_changes": "the central atom M", "here": "Hf"}, {"series": "on α-cristobalite SiO₂(101) with 4.9 single silanols per nm²: first HfL₄ binds at O–H and loses L as HL; and in this step Me₂NNH₂ replaces the grafted group's L with NHNMe₂, releasing HL", "what_changes": "the ligand L", "here": "Cl"}, {"series": "on α-cristobalite SiO₂(101) with 4.9 single silanols per nm²: first HfCl₄ binds at O–H and loses Cl as HCl; and in this step HY replaces the grafted group's Cl with Y, releasing HCl", "what_changes": "the molecule HY", "here": "Me₂NNH₂"}], "method": {"slab": "The slab was cut from the bulk crystal, with two sheets of tetrahedra. Its lowest layers are held at the bulk's places, and their cut bonds are capped with H. Its top was annealed with the learned potential PET-MAD-S 1.6, and r²SCAN+rVV10 then chose among several forms. The cell has r²SCAN+rVV10's own lattice constants. For this record DFT relaxed all but the 40 held atoms of the slab's 115 (HfSi₃₂H₁₅O₆₄Cl₃), in a periodic cell of 12.86 by 12.86 Å at 99° (1.63 nm²) that is 25 Å high.", "dft": "Plane-wave PAW DFT in our DFT code, with a cutoff of 540 eV (around which the plane waves fade out), the Γ point alone, Gaussian smearing of 0.01 eV and a dipole correction. Each gas is one molecule in a box, at the same cutoff. Structures were converged on r²SCAN+rVV10's own forces, to 0.03 eV/Å unless a doubt says otherwise, by our optimiser, in which a learned potential only chooses the next point. Each energy is then a single point with a search for lower electronic states, magnetic ones included. The values in HSE06-D3(BJ), rev-vdW-DF2, RPBE and ωB97M-V are such single points on r²SCAN+rVV10's structures, and not those methods' own minima or saddles. RPBE has no dispersion term, so can put a state that dispersion binds, as it does a large adsorbed molecule, far too high. The values on a finer k-mesh are single points on the same structures. VASP 6.6.1 repeated r²SCAN+rVV10's single points, with its own PAW datasets and a cutoff of 600 eV.", "search": "Paths were searched with the potential PET-MAD (PET-MAD-S 1.6, learned from r²SCAN without spin), with D3(BJ) added. From 8 choices of reacting atoms it relaxed 224 poses with the bonds half made, tried to climb from 33 of them to saddles, and drove the bonds from 20 other starts, and found 7 paths, repeats included. The choices were of these sorts: at the grafted Hf, with the molecule's hydrogen going straight to the Cl; at the grafted Hf, with the molecule's proton passed on by an OH bonded to one Si; at the grafted Hf, with the molecule's proton passed on by an OH bonded to one Hf and one Si. A second learned potential made 188 further searches for saddles and relaxed 200 poses of the adsorbed gas. The path that is given began as the second potential's proposal. 4 of the lowest paths were then tried in DFT. The record gives one that runs downhill from the gas if there is one, and otherwise the lowest, preferring those without side reactions. Each saddle has a negative curvature in DFT, and was followed down on both sides. A lower path, or another reaction altogether, may exist. Any barrier between the gas and the path's start wasn't searched for in DFT.", "zero_point_terms": "They are harmonic, from the vibrations of 19 atoms at and around the reacting bonds, with all the others held. Each is for r²SCAN+rVV10's own states, and needn't suit a method whose value is between others.", "warnings": "The optimiser's points go through the program's interface for dynamics, which can warn of a trajectory's energy whenever the search jumps to an unrelated structure. A real change of electronic state at a given structure shows against its single point, and is then listed as a doubt."}, "known_errors": ["This sort of step missed our check against measurements. Against 4 measured apparent activation energies, of silanes with silica's OH and of water with Al–CH₃, with zero-point terms added, r²SCAN+rVV10 was off by 0.27 eV on average (31% of their mean size), and too low in 2. On the same structures the error was 0.26 eV (30%) in HSE06-D3(BJ), 0.28 eV (33%) in rev-vdW-DF2, 0.48 eV (56%) in RPBE. Of 5 differences over 0.3 eV between those cases, r²SCAN+rVV10 had the right sign in 3, and was off by 0.45 eV (55%) on average. One reference was measured in supercritical CO₂, and one is our slope through two measured rates. No barrier of a metal precursor, or on a nitride, was checked. As a rough test of energies, one molecule's ligand exchanges in r²SCAN+rVV10 released this share of a whole cycle's measured heat, which includes the film's condensation: 72% for Al₂O₃.", "In 97 random steps of this kind, searched with one potential, a second search with twice the tries found a path more than 0.1 eV lower, or one with no barrier, in 16, where barriers averaged 0.9 eV. Three slower ones hadn't ended, and neither search can find a mechanism that wasn't among its routes.", "On our structures, mostly of non-metals, VASP's single points repeated 133 of r²SCAN+rVV10's barriers to 0.008 eV on average (1% of their mean size), and 159 reaction energies to 0.012 eV (1%). A finer k-mesh moved such values by under 0.01 eV on average (under 1%), and by 0.17 eV at most.", "Energies are electronic ones, extrapolated to no smearing, with no zero-point, thermal or entropy terms and no spin–orbit coupling. They hold for this slab and coverage, and the slab's size wasn't varied for this case."], "doubts": ["Some of these results are doubtful; see the notes after them."], "reacting_bonds": {"site_and_mechanism": "at the grafted Hf, with the molecule's hydrogen going straight to the Cl", "bonds_to_form": ["H126–Cl113", "Hf112–N119"], "bonds_to_break": ["N119–H126"], "bonds_free_to_break_or_stay": ["Hf112–Cl113"]}, "outcome": "Two saddles were found on the path. The path's largest rise is from the path's start to the products apart.", "values": [{"quantity": "barrier", "definition": "The energy of saddle 2 less that of the path's start. It's the path's largest rise from a minimum to a later saddle.", "eV": {"r²SCAN+rVV10": 1.05, "HSE06-D3(BJ)": 1.03, "rev-vdW-DF2": 0.95, "RPBE": 0.88, "ωB97M-V": 1.08, "r²SCAN+rVV10 on a finer k-mesh": 1.05, "r²SCAN+rVV10 in VASP": 1.05}, "agreement": "The slab's 4 methods with dispersion span 0.13 eV, or 12% of r²SCAN+rVV10's value.", "zero_point_term_to_add_eV": {"r²SCAN+rVV10": -0.17}}, {"quantity": "saddle's energy from the gas", "definition": "The energy of saddle 2 less that of the reactants apart. It's negative where the saddle lies below the gas's level.", "eV": {"r²SCAN+rVV10": -0.17, "HSE06-D3(BJ)": -0.15, "rev-vdW-DF2": -0.11, "RPBE": 0.73, "ωB97M-V": -0.2, "r²SCAN+rVV10 on a finer k-mesh": -0.17, "r²SCAN+rVV10 in VASP": -0.2}, "agreement": "The slab's 4 methods with dispersion agree on the sign, and span 0.09 eV, or 53% of r²SCAN+rVV10's value. RPBE, without dispersion, has the opposite sign to r²SCAN+rVV10.", "zero_point_term_to_add_eV": {"r²SCAN+rVV10": -0.08}}, {"quantity": "reverse barrier, out of an earlier well", "definition": "The energy of saddle 1 less that of intermediate 1. It's the largest such rise on the way back from the path's end. Intermediate 1 comes before the step's own change is complete, and from the path's end back to it the largest rise is only 0.04 eV in r²SCAN+rVV10.", "eV": {"r²SCAN+rVV10": 0.39, "HSE06-D3(BJ)": 0.44, "rev-vdW-DF2": 0.45, "RPBE": 0.65, "ωB97M-V": 0.34, "r²SCAN+rVV10 on a finer k-mesh": 0.39, "r²SCAN+rVV10 in VASP": 0.4}, "agreement": "The slab's 4 methods with dispersion span 0.11 eV, or 28% of r²SCAN+rVV10's value.", "zero_point_term_to_add_eV": {"r²SCAN+rVV10": -0.02}}, {"quantity": "largest rise", "definition": "Each method's own largest rise from one state to a later one, between the reactants and the products, among the states that it calculated. In r²SCAN+rVV10 it's from the path's start to the products apart.", "eV": {"r²SCAN+rVV10": 1.43, "HSE06-D3(BJ)": 1.4, "rev-vdW-DF2": 1.27, "RPBE": 0.88, "ωB97M-V": 1.44, "r²SCAN+rVV10 on a finer k-mesh": 1.43, "r²SCAN+rVV10 in VASP": 1.43}, "agreement": "The slab's 4 methods with dispersion span 0.17 eV, or 12% of r²SCAN+rVV10's value.", "zero_point_term_to_add_eV": {"r²SCAN+rVV10": -0.2}}, {"quantity": "adsorption energy", "definition": "The energy of the path's start less that of the reactants apart. It's negative where the gas binds, before it reacts. Only places near the reacting sites were searched.", "eV": {"r²SCAN+rVV10": -1.22, "HSE06-D3(BJ)": -1.18, "rev-vdW-DF2": -1.06, "RPBE": -0.16, "ωB97M-V": -1.28, "r²SCAN+rVV10 on a finer k-mesh": -1.22, "r²SCAN+rVV10 in VASP": -1.25}, "agreement": "The slab's 4 methods with dispersion agree on the sign, and span 0.22 eV, or 18% of r²SCAN+rVV10's value. RPBE, without dispersion, has the same sign as r²SCAN+rVV10.", "zero_point_term_to_add_eV": {"r²SCAN+rVV10": 0.09}}, {"quantity": "reaction energy", "definition": "The energy of the products apart less that of the reactants apart. It's negative where the step releases energy. The surface after was relaxed from this path's end, and may not be in its lowest form.", "eV": {"r²SCAN+rVV10": 0.2, "HSE06-D3(BJ)": 0.22, "rev-vdW-DF2": 0.22, "RPBE": 0.67, "ωB97M-V": 0.16, "r²SCAN+rVV10 on a finer k-mesh": 0.2, "r²SCAN+rVV10 in VASP": 0.18}, "agreement": "The slab's 4 methods with dispersion agree on the sign, and span 0.06 eV, or 30% of r²SCAN+rVV10's value. RPBE, without dispersion, has the same sign as r²SCAN+rVV10.", "zero_point_term_to_add_eV": {"r²SCAN+rVV10": -0.11}}, {"quantity": "reaction energy before anything leaves", "definition": "The energy of the path's end less that of the reactants apart.", "eV": {"r²SCAN+rVV10": -0.21, "HSE06-D3(BJ)": -0.2, "rev-vdW-DF2": -0.16, "RPBE": 0.65, "ωB97M-V": -0.22, "r²SCAN+rVV10 on a finer k-mesh": -0.21, "r²SCAN+rVV10 in VASP": -0.24}, "agreement": "The slab's 4 methods with dispersion agree on the sign, and span 0.06 eV, or 29% of r²SCAN+rVV10's value. RPBE, without dispersion, has the opposite sign to r²SCAN+rVV10.", "zero_point_term_to_add_eV": {"r²SCAN+rVV10": -0.06}}, {"quantity": "desorption energy of what leaves", "definition": "The energy of the products apart less that of the path's end. It includes the surface's relaxation afterwards, and no barrier to it was searched for.", "eV": {"r²SCAN+rVV10": 0.42, "HSE06-D3(BJ)": 0.42, "rev-vdW-DF2": 0.38, "RPBE": 0.02, "ωB97M-V": 0.38, "r²SCAN+rVV10 on a finer k-mesh": 0.42, "r²SCAN+rVV10 in VASP": 0.42}, "agreement": "The slab's 4 methods with dispersion agree on the sign, and span 0.04 eV, or 10% of r²SCAN+rVV10's value.", "zero_point_term_to_add_eV": {"r²SCAN+rVV10": -0.05}}], "rate_constants": {"about": "log₁₀ of rates in s⁻¹ over one saddle at one site, by harmonic transition-state theory. Each takes its method's energies, and r²SCAN+rVV10's quantum vibrations of the atoms that the zero-point terms cover, with those under 50 cm⁻¹ raised to that. The spread is that of the methods with dispersion. It isn't the whole error, since tunnelling, other paths, anharmonic motion and the other atoms' entropy are left out. None is given where a barrier is too low for the theory, or from a molecule that the method binds by under 3kT. They haven't been checked against measurements, and aren't rates of growth or etching.", "tables": [{"of": "From the gas over saddle 2. It's for a free site and an ideal gas at 1 Torr, and holds while adsorbed molecules mostly desorb again. None is given where they would mostly fill the site. The products lie above this saddle, so the whole step can be far slower.", "rates": [{"celsius": 100, "log10_per_second": {"r²SCAN+rVV10": null, "HSE06-D3(BJ)": null, "rev-vdW-DF2": 2.8, "RPBE": -8.5, "ωB97M-V": null}}, {"celsius": 200, "log10_per_second": {"r²SCAN+rVV10": 3.2, "HSE06-D3(BJ)": 3.0, "rev-vdW-DF2": 2.5, "RPBE": -6.4, "ωB97M-V": 3.5}, "spread_in_decades": 1.0}, {"celsius": 300, "log10_per_second": {"r²SCAN+rVV10": 2.9, "HSE06-D3(BJ)": 2.7, "rev-vdW-DF2": 2.3, "RPBE": -5.1, "ωB97M-V": 3.1}, "spread_in_decades": 0.8}, {"celsius": 400, "log10_per_second": {"r²SCAN+rVV10": 2.7, "HSE06-D3(BJ)": 2.5, "rev-vdW-DF2": 2.2, "RPBE": -4.1, "ωB97M-V": 2.9}, "spread_in_decades": 0.7}]}, {"of": "From the path's start over saddle 2. The molecule can desorb instead, so this doesn't rank gases by how readily they react. The products lie above this saddle, so the whole step can be far slower.", "rates": [{"celsius": 100, "log10_per_second": {"r²SCAN+rVV10": 1.7, "HSE06-D3(BJ)": 2.0, "rev-vdW-DF2": 3.0, "RPBE": null, "ωB97M-V": 1.3}, "spread_in_decades": 1.7}, {"celsius": 200, "log10_per_second": {"r²SCAN+rVV10": 4.3, "HSE06-D3(BJ)": 4.6, "rev-vdW-DF2": 5.4, "RPBE": null, "ωB97M-V": 4.0}, "spread_in_decades": 1.4}, {"celsius": 300, "log10_per_second": {"r²SCAN+rVV10": 6.1, "HSE06-D3(BJ)": 6.3, "rev-vdW-DF2": 7.0, "RPBE": null, "ωB97M-V": 5.8}, "spread_in_decades": 1.2}, {"celsius": 400, "log10_per_second": {"r²SCAN+rVV10": 7.3, "HSE06-D3(BJ)": 7.5, "rev-vdW-DF2": 8.1, "RPBE": null, "ωB97M-V": 7.1}, "spread_in_decades": 1.0}]}, {"of": "Backwards from intermediate 1 over saddle 1.", "rates": [{"celsius": 100, "log10_per_second": {"r²SCAN+rVV10": 7.1, "HSE06-D3(BJ)": 6.4, "rev-vdW-DF2": 6.4, "RPBE": 3.6, "ωB97M-V": 7.8}, "spread_in_decades": 1.4}, {"celsius": 200, "log10_per_second": {"r²SCAN+rVV10": 8.1, "HSE06-D3(BJ)": 7.6, "rev-vdW-DF2": 7.6, "RPBE": 5.4, "ωB97M-V": 8.7}, "spread_in_decades": 1.1}, {"celsius": 300, "log10_per_second": {"r²SCAN+rVV10": 8.8, "HSE06-D3(BJ)": 8.4, "rev-vdW-DF2": 8.4, "RPBE": 6.6, "ωB97M-V": 9.3}, "spread_in_decades": 0.9}, {"celsius": 400, "log10_per_second": {"r²SCAN+rVV10": 9.3, "HSE06-D3(BJ)": 9.0, "rev-vdW-DF2": 8.9, "RPBE": 7.4, "ωB97M-V": 9.7}, "spread_in_decades": 0.8}]}]}, "notes": ["A separate search over sites and conformers found no product of this equation alone that lies more than 0.05 eV below this path's."], "states": {"about": "All of these are r²SCAN+rVV10's, unless a key names another method. An atom's number is its place in the cell, and a bonded neighbour is any atom within about 1.3 times the sum of the covalent radii, which at a saddle can be a mere contact. Energies count from the surface before the step, with any arriving gas far away. An imaginary wavenumber is from DFT's curvature along a direction that the optimiser's model gave, so its size is a lower limit. Stiff vibrations are the harmonic ones above 1300 cm⁻¹, of the atoms around the reacting bonds alone. A slab's gap and edges are those of the whole thin slab at its k-points, surface states and underside included, so they aren't the material's own. Where a molecule has no bound empty level, its LUMO is a state of its box. The dipole is the whole cell's, and is positive where its positive end is on top.", "in_order": [{"state": "the surface before the step", "is": "a minimum", "lengths_Å": {"Hf112–Cl113": 2.33}, "stiff_vibrations_per_cm": [3567], "bonded_neighbours_Å": {"Hf112": "O98 1.92, O104 2.35, Cl113 2.33, Cl114 2.36, Cl115 2.38", "Cl113": "Hf112 2.33"}, "bader_charges_e": {"Hf112": 2.55, "Cl113": -0.62}, "gap_eV": {"r²SCAN+rVV10": 5.37, "HSE06-D3(BJ)": 6.35}, "band_edges_from_the_vacuum_eV": {"r²SCAN+rVV10": {"highest_filled": -8.23, "lowest_empty": -2.86}, "HSE06-D3(BJ)": {"highest_filled": -8.85, "lowest_empty": -2.5}}, "dipole_e_Å": -0.46}, {"state": "the arriving gas", "is": "a molecule of C₂H₈N₂", "lengths_Å": {"N119–H126": 1.03}, "bonded_neighbours_Å": {"N119": "H127 1.01, H126 1.03, N117 1.43", "H126": "N119 1.03"}, "bader_charges_e": {"N119": -0.68, "H126": 0.31}, "homo_lumo_gap_eV": {"r²SCAN+rVV10": 5.11, "HSE06-D3(BJ)": 5.56}}, {"state": "the path's start", "is": "a minimum", "energy_eV": -1.22, "lengths_Å": {"H126–Cl113": 3.03, "Hf112–N119": 2.3, "N119–H126": 1.02, "Hf112–Cl113": 2.48}, "bonded_neighbours_Å": {"Hf112": "O98 1.97, O104 2.28, N119 2.30, N117 2.35, Cl115 2.44, Cl113 2.48, Cl114 2.49", "Cl113": "Hf112 2.48", "N119": "H127 1.01, H126 1.02, N117 1.46, Hf112 2.30", "H126": "N119 1.02"}, "bader_charges_e": {"Hf112": 2.6, "Cl113": -0.7, "N119": -0.81, "H126": 0.42, "sum over the atoms from the gas": 0.21}, "gap_eV": {"r²SCAN+rVV10": 4.49, "HSE06-D3(BJ)": 5.51}, "dipole_e_Å": 0.56, "other_bonds_since_the_reactants": "Hf112–N117 formed"}, {"state": "saddle 1", "is": "a saddle", "energy_eV": -0.4, "lengths_Å": {"H126–Cl113": 1.97, "Hf112–N119": 2.22, "N119–H126": 1.06, "Hf112–Cl113": 3.44}, "angles_deg": {"N119–H126–Cl113": 149, "Hf112–Cl113–H126": 50, "H126–N119–Hf112": 102, "Cl113–Hf112–N119": 58}, "imaginary_wavenumber_per_cm": 68, "bonded_neighbours_Å": {"Hf112": "O98 1.92, O104 2.35, N119 2.22, N117 2.32, Cl115 2.38, Cl114 2.39", "Cl113": "none", "N119": "H127 1.01, H126 1.06, N117 1.45, Hf112 2.22", "H126": "N119 1.06"}, "bader_charges_e": {"Hf112": 2.57, "Cl113": -0.79, "N119": -0.88, "H126": 0.5}, "gap_eV": {"r²SCAN+rVV10": 3.71, "HSE06-D3(BJ)": 4.69}, "dipole_e_Å": 0.46, "other_bonds_since_the_reactants": "Hf112–N117 formed"}, {"state": "intermediate 1", "is": "a minimum", "energy_eV": -0.8, "lengths_Å": {"H126–Cl113": 2.05, "Hf112–N119": 2.25, "N119–H126": 1.06, "Hf112–Cl113": 5.12}, "bonded_neighbours_Å": {"Hf112": "O98 1.92, O104 2.30, N117 2.24, N119 2.25, Cl115 2.38, Cl114 2.39", "Cl113": "none", "N119": "H127 1.02, H126 1.06, N117 1.46, Hf112 2.25", "H126": "N119 1.06"}, "bader_charges_e": {"Hf112": 2.56, "Cl113": -0.78, "N119": -0.84, "H126": 0.5}, "gap_eV": {"r²SCAN+rVV10": 3.82, "HSE06-D3(BJ)": 4.78}, "dipole_e_Å": 0.41, "other_bonds_since_the_reactants": "Hf112–N117 formed"}, {"state": "saddle 2", "is": "a saddle", "energy_eV": -0.17, "lengths_Å": {"H126–Cl113": 1.29, "Hf112–N119": 2.0, "N119–H126": 2.46, "Hf112–Cl113": 4.4}, "angles_deg": {"N119–H126–Cl113": 140, "Hf112–Cl113–H126": 21, "H126–N119–Hf112": 92, "Cl113–Hf112–N119": 52}, "imaginary_wavenumber_per_cm": 169, "bonded_neighbours_Å": {"Hf112": "O98 1.94, O104 2.39, N119 2.00, N117 2.29, Cl115 2.42, Cl114 2.44", "Cl113": "H126 1.29", "N119": "H127 1.01, N117 1.42, Hf112 2.00", "H126": "Cl113 1.29"}, "bader_charges_e": {"Hf112": 2.53, "Cl113": -0.34, "N119": -0.9, "H126": 0.33}, "gap_eV": {"r²SCAN+rVV10": 5.02, "HSE06-D3(BJ)": 5.98}, "dipole_e_Å": 0.2, "other_bonds_since_the_reactants": "Hf112–N117 formed"}, {"state": "the path's end", "is": "a minimum", "energy_eV": -0.21, "lengths_Å": {"H126–Cl113": 1.3, "Hf112–N119": 1.99, "N119–H126": 3.05, "Hf112–Cl113": 4.38}, "bonded_neighbours_Å": {"Hf112": "O98 1.94, O104 2.39, N119 1.99, N117 2.28, Cl115 2.42, Cl114 2.48", "Cl113": "H126 1.30", "N119": "H127 1.01, N117 1.42, Hf112 1.99", "H126": "Cl113 1.30"}, "bader_charges_e": {"Hf112": 2.52, "Cl113": -0.37, "N119": -0.89, "H126": 0.34}, "gap_eV": {"r²SCAN+rVV10": 4.75, "HSE06-D3(BJ)": 5.73}, "dipole_e_Å": 0.12, "other_bonds_since_the_reactants": "Hf112–N117 formed"}, {"state": "the surface after the step", "is": "a minimum", "lengths_Å": {"Hf112–N119": 1.99}, "bonded_neighbours_Å": {"Hf112": "O98 1.95, O104 2.40, N119 1.99, N117 2.29, Cl115 2.42, Cl114 2.44", "N119": "H127 1.01, N117 1.42, Hf112 1.99"}, "bader_charges_e": {"Hf112": 2.53, "N119": -0.89}, "gap_eV": {"r²SCAN+rVV10": 4.91, "HSE06-D3(BJ)": 5.74}, "band_edges_from_the_vacuum_eV": {"r²SCAN+rVV10": {"highest_filled": -6.27, "lowest_empty": -1.36}, "HSE06-D3(BJ)": {"highest_filled": -6.95, "lowest_empty": -1.21}}, "dipole_e_Å": 0.16, "other_bonds_since_the_reactants": "Hf112–N117 formed"}, {"state": "the leaving gas", "is": "a molecule of HCl", "lengths_Å": {"H126–Cl113": 1.28}, "stiff_vibrations_per_cm": [2970], "bonded_neighbours_Å": {"Cl113": "H126 1.28", "H126": "Cl113 1.28"}, "bader_charges_e": {"Cl113": -0.29, "H126": 0.29}, "homo_lumo_gap_eV": {"r²SCAN+rVV10": 7.77, "HSE06-D3(BJ)": 8.29}}]}, "structures": {"about": "Positions in Å of the reacting groups and the atoms that hold them, with the vacuum along +z. The slab is periodic in its plane, so two bonded atoms may be printed a cell apart. The minima and saddles are r²SCAN+rVV10's.", "the path's start": "O98 1.84 11.25 13.73; O104 4.64 11.58 14.17; Hf112 2.80 11.19 15.45; Cl113 2.50 8.73 15.37; Cl114 4.78 10.63 16.86; Cl115 3.08 13.51 16.13; C116 -0.37 10.53 15.85; N117 0.63 11.52 16.28; C118 -0.04 12.77 16.67; N119 1.49 10.99 17.33; H120 -0.89 10.95 14.99; H121 -1.10 10.35 16.65; H122 0.11 9.61 15.55; H123 -0.49 13.20 15.77; H124 -0.82 12.56 17.41; H125 0.69 13.47 17.06; H126 1.15 10.11 17.70; H127 1.61 11.68 18.07", "saddle 1": "O98 1.73 11.18 13.75; O104 4.63 11.39 14.13; Hf112 2.66 11.32 15.42; Cl113 0.67 8.52 15.47; Cl114 4.02 9.66 16.47; Cl115 3.51 13.46 16.04; C116 -0.63 11.73 15.57; N117 0.63 12.07 16.26; C118 0.44 13.25 17.11; N119 1.18 10.96 17.03; H120 -0.85 12.56 14.89; H121 -1.44 11.63 16.30; H122 -0.51 10.80 15.02; H123 0.20 14.09 16.46; H124 -0.38 13.07 17.81; H125 1.36 13.48 17.64; H126 0.75 10.03 16.74; H127 1.17 11.13 18.03", "saddle 2": "O98 1.62 11.20 13.80; O104 4.66 11.38 14.14; Hf112 2.65 11.53 15.41; Cl113 -0.40 8.37 15.63; Cl114 3.54 9.36 16.10; Cl115 3.69 13.67 15.85; C116 -0.58 12.15 15.71; N117 0.73 12.38 16.32; C118 0.67 13.50 17.27; N119 1.33 11.21 16.88; H120 -0.88 13.04 15.16; H121 -1.33 11.93 16.48; H122 -0.52 11.30 15.03; H123 0.36 14.40 16.73; H124 -0.07 13.28 18.05; H125 1.65 13.66 17.71; H126 0.67 9.04 15.92; H127 0.85 10.81 17.67", "the path's end": "O98 1.61 11.22 13.79; O104 4.66 11.35 14.13; Hf112 2.64 11.55 15.40; Cl113 0.05 8.06 15.94; Cl114 3.43 9.28 16.01; Cl115 3.69 13.69 15.82; C116 -0.58 12.04 15.74; N117 0.73 12.37 16.33; C118 0.62 13.54 17.21; N119 1.39 11.27 16.93; H120 -0.91 12.88 15.13; H121 -1.30 11.86 16.54; H122 -0.49 11.15 15.13; H123 0.27 14.39 16.63; H124 -0.09 13.32 18.02; H125 1.60 13.76 17.64; H126 1.31 8.39 15.91; H127 0.82 10.69 17.53"}, "notes_on_the_results": {"doubts": ["Another proposed path, which might be lower, came to nothing in DFT. It reacted in another way first.", "One of the potential's lowest adsorbed complexes reacted as DFT relaxed it, by this step or another, so there may be a way with no barrier, or a deeper well before the saddle.", "At saddle 2 none of the step's own bonds is clearly forming or breaking: each is either well beyond a bond's length or little changed by the unstable mode, in which H126 moves most. So it's either a very loose saddle or that of another motion on the way, such as a group's turning. Values that rest on it are this path's, and a better path may lie lower."]}, "run_times": ["search for the lowest product with the learned potential PET-MAD and D3(BJ), 2 runs (117 to 127 atoms): 749 to 816 s each on 16 vCPUs (AMD EPYC).", "first guesses at the step's saddles with the learned potential PET-MAD and D3(BJ), 2 runs (117 to 127 atoms): 359 to 371 s each on 16 vCPUs (AMD EPYC, Intel Xeon).", "relaxations with a learned potential, and not DFT, 3 runs (115 to 127 atoms): 46 to 53 s each on one shared H100.", "checks of the proposed structures with the learned potential PET-MAD and D3(BJ), 3 runs (117 to 127 atoms): 31 to 1,565 s each on 8 vCPUs (AMD EPYC, Intel Xeon).", "r²SCAN+rVV10 relaxation in our DFT code, with the learned potential PET-MAD choosing the steps, 15 runs (112 to 127 atoms): 25 to 262 s each on 16 vCPUs (AMD EPYC, AMD EPYC 9755, Intel Xeon).", "r²SCAN+rVV10 single point in our DFT code, with a search for lower electronic states, 22 runs (112 to 127 atoms): 40 to 255 s each on 16 vCPUs (AMD EPYC, Intel Xeon).", "r²SCAN+rVV10 relaxation of a molecule in our DFT code, with the learned potential PET-MAD choosing the steps, 3 runs (2 to 12 atoms): 17 to 80 s each on 8 vCPUs (AMD EPYC, Intel Xeon).", "r²SCAN+rVV10 single point of a molecule in our DFT code, with a search for lower electronic states, 5 runs (2 to 12 atoms): 13 to 47 s each on 8 vCPUs (AMD EPYC, AMD EPYC 9755, Intel Xeon).", "search for the step's paths with the learned potential PET-MAD and D3(BJ) (127 atoms): 5,339 s on 16 vCPUs (Intel Xeon).", "searches for saddles and their ends with a learned potential, and not DFT, 3 runs (127 atoms): 22 to 140 s each on one shared H100.", "r²SCAN+rVV10 search for saddles and their ends in our DFT code, with the learned potential PET-MAD choosing the steps, 3 runs (127 atoms): 1,074 to 11,483 s each on 16 vCPUs (Intel Xeon, Intel Xeon 6975P-C).", "rev-vdW-DF2 single point of a molecule in our DFT code, with a search for lower electronic states, 2 runs (2 to 12 atoms): 26 to 36 s each on 8 vCPUs (AMD EPYC 9755, Intel Xeon).", "RPBE single point of a molecule in our DFT code, with a search for lower electronic states, 2 runs (2 to 12 atoms): 10 to 19 s each on 8 vCPUs (Intel Xeon).", "HSE06-D3(BJ) single point of a molecule in our DFT code, with a search for lower electronic states, 2 runs (2 to 12 atoms): 10 to 46 s each on 8 vCPUs (AMD EPYC, Intel Xeon).", "ωB97M-V single point of a molecule in our DFT code, with a search for lower electronic states, 2 runs (2 to 12 atoms): 25 to 117 s each on 8 vCPUs (AMD EPYC, AMD EPYC 9755).", "rev-vdW-DF2 single point in our DFT code, with a search for lower electronic states, 2 runs (115 to 127 atoms): 52 to 59 s each on 16 vCPUs (AMD EPYC, Intel Xeon).", "RPBE single point in our DFT code, with a search for lower electronic states, 2 runs (115 to 127 atoms): 37 to 58 s each on 16 vCPUs (AMD EPYC, Intel Xeon).", "HSE06-D3(BJ) single point in our DFT code, with a search for lower electronic states (115 atoms): 14 s on one H200.", "ωB97M-V single point in our DFT code, with a search for lower electronic states (115 atoms): 35 s on one H200.", "rev-vdW-DF2 single points on 5 structures in our DFT code, with a search for lower electronic states (127 atoms): 388 s on 16 vCPUs (Intel Xeon).", "RPBE single points on 5 structures in our DFT code, with a search for lower electronic states (127 atoms): 349 s on 16 vCPUs (Intel Xeon).", "HSE06-D3(BJ) single points on 5 structures in our DFT code, with a search for lower electronic states (127 atoms): 1,897 s on 16 vCPUs (Intel Xeon).", "ωB97M-V single points on 5 structures in our DFT code, with a search for lower electronic states (127 atoms): 12,577 s on 16 vCPUs (Intel Xeon).", "r²SCAN+rVV10 single points on 5 structures in our DFT code, with a search for lower electronic states (127 atoms): 708 s on 16 vCPUs (AMD EPYC).", "r²SCAN+rVV10 force constants by finite differences in our DFT code, 7 runs (115 to 127 atoms): 361 to 3,544 s each on 16 vCPUs (AMD EPYC, Intel Xeon).", "r²SCAN+rVV10 force constants by finite differences in our DFT code, 2 runs (2 to 12 atoms): 41 to 397 s each on 8 vCPUs (Intel Xeon).", "HSE06-D3(BJ) single point in our DFT code, with a search for lower electronic states (127 atoms): 14 s on one H100.", "ωB97M-V single point in our DFT code, with a search for lower electronic states (127 atoms): 54 s on one H100."]}